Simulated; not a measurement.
{"formula": "Y3CoZn", "space_group": "P-1", "property": "magnetic moments under pressure", "method": {"name": "r²SCAN, from cells of slightly less and more volume with the shape and atoms relaxed, at 0 K", "program": "dft", "known_error": "In our tests of r²SCAN on three strongly magnetic metals, the net moment's fall with pressure was within 12% of the measured one in two of them, but three times too small in YFe₂, and in 29 crystals whose d ln m/d ln V was 1 or more, another meta-GGA found no magnetic order in half, and typically differed by a factor of two in the rest."}, "notes": ["The remaining notes are on the crystal's structure and ground state.", "r²SCAN puts the magnetic metals Cr, Fe and Co too low in energy beside many of their compounds, so one that has been made can seem unstable, most of all where that element is among its competing phases.", "r²SCAN can give a metal moments that are too large, or that the real one lacks, and can choose the wrong order."], "values": {"log_moment_slope_with_log_volume": 1.46, "hydrostatic_bulk_modulus_GPa": 48.8}, "structure": {"cell": {"a": 5.479, "b": 6.22, "c": 8.157, "alpha": 73, "beta": 81.84, "gamma": 65.26}, "sites": [["Y", "2i", 0.0183, 0.1717, 0.1318], ["Y", "2i", 0.336, 0.1936, 0.6649], ["Y", "2i", 0.3573, 0.4792, 0.232], ["Co", "2i", 0.4663, 0.8428, 0.9844], ["Zn", "2i", 0.1442, 0.773, 0.5088]], "relaxed_in": "r²SCAN", "starting_structure": "a calculated one from the Alexandria database"}, "ground_state": {"method": "r²SCAN", "program": "dft", "energy_above_hull_meV_per_atom": 71, "magnetic_order": "antiferromagnetic"}, "notes_on_the_results": {"notes": ["With 2% less and more volume (steps of 0.02 in ln V), and the shape and atoms relaxed, in the same magnetic order, the pressure changes by +1.01 and −0.94 GPa, which is a bulk modulus of 48.8 GPa. Each 1% of volume changes a by 0.53%, b by 0.25% and c by 0.08%, and the angles too.", "The integral of the spin density's size, which is 0.53 μB per atom, changes by −3.12% when squeezed and by +2.71% when stretched, so d ln m/d ln V is 1.46."]}, "run_times": {"this_property": ["r²SCAN relaxation in a fixed cell, 11 runs (20 atoms, 200 k-points, spin-polarised): from 2.0 min (3 steps) to 7.6 min (4 steps) on 16 vCPUs, summing to 50 min."]}}